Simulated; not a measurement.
{"formula": "RbCrPuO6", "space_group": "P2_1", "property": "relaxed structure and formation energy", "method": {"name": "r²SCAN+U (U = 1 eV on Cr and 1 eV on Pu)", "program": "dft", "known_error": "On 18 oxides and halides of Np and Pu in our tests, each left out of the fit of its elements' energies, it missed measured formation enthalpies by 0.04 eV per atom on average, but, partly against estimated enthalpies, it put some halides 0.05 to 0.27 too low."}, "notes": ["A learned potential took the relaxation's first steps, and DFT finished it. No distortion of lower symmetry was looked for, except any that an order of spins or orbitals brings, so the crystal may be unstable against one.", "The values with spin–orbit coupling rest on a further run, with no atom moved and the spins started along c. All the others leave it out.", "The hull is built from a list of measured and predicted phases of these elements, in the same method. Most of those were relaxed by a learned potential and then loosely by DFT, which in a few left the potential's cell as it was.", "The energies of the metals with a U, and of O₂, F₂ and Cl₂, each have a shift that is fitted to measured formation enthalpies.", "The density takes Pu's mass number as 244.", "A label such as Rb1 counts that element's sites, in the structure's order.", "The formation energy is relative to bcc Rb, Cr's fitted energy, Pu's fitted energy and O₂'s fitted energy.", "Our list of phases has no other structure of this formula, so none was compared.", "The moments on plutonium are the spins alone, without the orbital moment, which opposes the spin and is usually as large or larger. The real moments on plutonium, and their order, may be quite different, or they may vanish.", "Plutonium has no stable isotope, so this crystal is radioactive.", "The formation energy isn't corrected for spin–orbit coupling.", "In our tests on NpO₂ and PuO₂, the gap in r²SCAN+U was 0.9 to 1.4 eV too narrow (against the measured gaps in McCleskey et al., J. Appl. Phys. 113, 013515, 2013).", "With spin–orbit coupling a gap in r²SCAN+U is usually too narrow, so it needn't be nearer the real one than the gap without.", "r²SCAN+U can choose the wrong magnetic order, or give one to a crystal that really has none."], "caution": "Some of these results are doubtful; see the notes after them.", "values": {"formation_energy_eV_per_atom": -2.349, "energy_above_hull_meV_per_atom": 41, "band_gap_eV": 1.84, "gap_is_direct": true, "least_direct_gap_eV": 1.84, "density_g_per_cm3": 4.7, "volume_Å3_per_atom": 18.74, "magnetic_order": "antiferromagnetic", "kind_of_order_is_decided_in_this_method": false, "net_moment_μB_per_formula_unit": 0.0, "band_gap_with_spin_orbit_eV": 1.51, "dimensions_of_bonding": 3, "is_polar": true, "nearest_neighbours_Å": {"Cr–O": 1.63, "Pu–O": 1.78, "Rb–O": 2.78}, "neighbours": {"Rb1": "8 O at 2.83 to 3.37 Å [2 more O at 3.94 to 3.96 Å]", "Rb2": "8 O (7 at 2.78 to 3.11 and 1 at 3.70 Å) and 1 Cr at 3.56 Å [4 more O at 4.35 to 4.41 Å]", "Cr1 and Cr2": "4 O at 1.63 to 1.65 Å [CrO₄ tetrahedron, angles 102 to 112°]", "Pu1": "7 O (2 at 1.79 to 1.82 and 5 at 2.41 to 2.58 Å, the nearest two 178° apart)", "Pu2": "7 O (2 at 1.78 to 1.83 and 5 at 2.43 to 2.69 Å, the nearest two 179° apart)", "O1": "1 Pu at 1.79 Å and 2 Rb at 3.07 and 3.11 Å", "O2": "1 Pu at 1.78 Å and 1 Rb at 2.83 Å", "O3 and O5": "1 Cr at 1.64 to 1.65 Å, 1 Pu at 2.45 to 2.55 Å and 2 Rb (1 at 2.78 to 2.82 and 1 at 3.19 to 3.26 Å)", "O4": "2 Pu at 1.83 and 2.58 Å (110° apart) and 1 Rb at 3.09 Å", "O6, O10, O11 and O12": "1 Cr at 1.63 to 1.65 Å, 1 Pu at 2.41 to 2.51 Å and 1 Rb at 2.84 to 3.10 Å", "O7": "2 Pu at 1.82 and 2.69 Å (105° apart) and 1 Rb at 3.70 Å", "O8": "1 Cr at 1.65 Å, 1 Pu at 2.45 Å and 1 Rb at 3.21 Å", "O9": "1 Cr at 1.65 Å, 1 Pu at 2.56 Å and 2 Rb at 3.04 and 3.37 Å"}, "shortest_distances_of_other_pairs_Å": {"Cr–Pu": 3.11, "Pu–Pu": 3.63}, "lowest_mixture_of_other_formulas": [{"formula": "Rb2Cr2O7", "space_group": "C2/c", "share_of_atoms": 0.611, "formation_energy_eV_per_atom": -1.94, "structure_is_from": "the Materials Project"}, {"formula": "PuO2", "space_group": "Fm-3m", "share_of_atoms": 0.333, "formation_energy_eV_per_atom": -3.613, "structure_is_from": "the Materials Project"}, {"formula": "O2", "share_of_atoms": 0.056}], "energy_above_that_mixture_meV_per_atom": 41}, "structure": {"cell": {"a": 6.462, "b": 11.723, "c": 9.003, "beta": 98.44}, "sites": [["Rb", "2a", 0.0187, 0, 0.358], ["Rb", "2a", 0.0358, 0.557, 0.1543], ["Cr", "2a", 0.466, 0.1052, 0.6276], ["Cr", "2a", 0.4861, 0.5557, 0.8493], ["Pu", "2a", 0.4189, 0.3039, 0.9401], ["Pu", "2a", 0.4724, 0.8294, 0.6542], ["O", "2a", 0.1794, 0.2908, 0.8126], ["O", "2a", 0.2525, 0.8201, 0.511], ["O", "2a", 0.2906, 0.0197, 0.6823], ["O", "2a", 0.3017, 0.3375, 0.1984], ["O", "2a", 0.3154, 0.5045, 0.9508], ["O", "2a", 0.3259, 0.1248, 0.0444], ["O", "2a", 0.3437, 0.8202, 0.9249], ["O", "2a", 0.3594, 0.1878, 0.489], ["O", "2a", 0.3651, 0.5147, 0.4263], ["O", "2a", 0.3672, 0.6392, 0.7188], ["O", "2a", 0.4207, 0.9422, 0.2226], ["O", "2a", 0.4216, 0.6808, 0.2291]], "relaxed_in": "r²SCAN+U (U = 1 eV on Cr and 1 eV on Pu)", "before_relaxation": {"source": "a calculated one from the Alexandria database", "left_out_as_compressed": true, "compared_with": "the relaxed cell, which is over 3% larger"}}, "notes_on_the_results": {"notes": ["As its structure relaxed, its spins took another pattern, or gathered on other atoms, than in any order that was first compared. In most such crystals with a gap, another of our runs found a state with parallel spins that lay nearly as low, or lower. So its lead over parallel spins may not measure their coupling, and the kind of order isn't decided.", "The crystal's relaxation began in space group C2 with 9 atoms in the primitive cell, and didn't keep that symmetry.", "Through its 4 O, each Cr shares an edge with 1 Pu, and corners with 2 Pu. Through its 7 O, each Pu shares edges with 1 Cr and 1 Pu, and corners with 2 Cr. That count leaves out Rb.", "Against the structure on which the magnetic orders were first compared, the lowest one's relaxation strains the crystal by up to 22.7% and shifts atoms by up to 1.43 Å.", "Occupations of the d and f shells' natural orbitals, out of 1 for each spin, with U = 1 eV on Cr and 1 eV on Pu: Cr2, 0.46, 0.45, 0.44 × 2, 0.41 in both spins; Cr1, 0.45, 0.44 × 2, 0.43, 0.41 in both spins; Pu2, majority 0.99 × 2, 0.98, 0.64, 0.27, 0.26, 0.05 and minority 0.49, 0.19, 0.18, 0.04, 0.02, 0.01 × 2; Pu1, majority 0.99 × 2, 0.98, 0.64, 0.27, 0.26, 0.05 and minority 0.49, 0.19, 0.18, 0.04, 0.03, 0.01 × 2. These 5f orbitals are found without spin–orbit coupling, which would mix them, so the real states are combinations of them.", "The electrons with a U may settle in several states, and this is the lowest that a search found in this cell. The orbitals with a U have less symmetry than the starting structure, and the atoms were free to follow. An order of f orbitals can distort a crystal far more here than it really does.", "The band gap is direct, at Γ. The valence bands are as high at the zone-boundary point k = (0, 0.5, 0.5), to within 0.01 eV. Here k is in the reciprocal axes of the conventional cell.", "Its band edges weren't searched for again with spin–orbit coupling, so its gap with that may be too wide."]}, "run_times": {"relaxation_and_ground_state": ["The learned potential PET-OMat, first guess at the structure, which DFT may not use (9 atoms): 9 s on 4 vCPUs (Intel Xeon).", "r²SCAN+U single point, 32 runs: from 14 s (9 atoms, 45 k-points, light settings) to 4.1 min (9 atoms, 128 k-points, spin-polarised, light settings) on 4 vCPUs (Intel Xeon), summing to 31 min.", "r²SCAN+U single point, 36 runs: from 9 s (18 atoms, 48 k-points, spin-polarised, light settings) to 34 min (36 atoms, 48 k-points, spin-polarised, light settings) on 16 vCPUs, summing to 2.2 h.", "r²SCAN+U search for the lowest filling of the orbitals, 5 runs (spin-polarised, light settings): from 31 s (9 atoms, 18 k-points) to 5.4 min (36 atoms, 4 k-points) on 4 vCPUs (Intel Xeon), summing to 9.7 min.", "r²SCAN+U relaxation, 14 runs: from 41 s (9 atoms, 240 k-points, 2 steps) to 54 min (36 atoms, 18 k-points, spin-polarised, 11 steps) on 16 vCPUs, summing to 2.5 h.", "r²SCAN+U relaxation, stopped by an error (36 atoms, 18 k-points, spin-polarised, 40 steps): 73 min on 16 vCPUs (Intel Xeon).", "r²SCAN+U relaxation, with its SCF unconverged, 2 runs (spin-polarised): 3.4 min (18 atoms, 60 k-points) and 16 min (36 atoms, 36 k-points) on 16 vCPUs (Intel Xeon).", "r²SCAN+U relaxation, unconverged (36 atoms, 36 k-points, spin-polarised, 40 steps): 4.8 h on 32 vCPUs (Intel Xeon).", "r²SCAN+U relaxation, unconverged (36 atoms, 36 k-points, spin-polarised, 40 steps): 3.8 h on 16 vCPUs (Intel Xeon).", "r²SCAN+U single point with band energies, 3 runs (36 atoms, spin-polarised): from 2.3 min (12 k-points, bands at 15 k-points) to 24 min (96 k-points, bands at 58 k-points) on 16 vCPUs (Intel Xeon), summing to 44 min.", "r²SCAN+U+SOC single point with band energies (36 atoms, 12 k-points, bands at 15 k-points): 20 min on 16 vCPUs (Intel Xeon).", "Together these used 333 vCPU-hours."]}}